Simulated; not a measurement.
{"formula": "Sr5Ag2O8", "space_group": "I4/mmm", "property": "dielectric response", "method": {"name": "r²SCAN perturbation theory, at 0 K", "program": "dft", "known_error": "In our tests against measurements, in r²SCAN, electronic permittivities under 5, in transition metals' compounds, were typically 10% off (4 crystals), and static ones under 20 were 4% off (85, mostly measured at room temperature)."}, "notes": ["In our tests on crystals that have gaps under 1.5 eV and no Pb or Bi, the electronic permittivity was up to 40% off.", "The indices and the reflectance, at normal incidence, hold well below the gap and above the vibrations, and the polarisability is by Clausius and Mossotti's relation. A single permittivity is a mean over directions, and the single index and the reflectance follow from the mean electronic permittivity. The principal indices are listed lowest first, and the birefringence is their spread.", "Tensors have x along a and y in the plane of a and b, and a Born tensor is that of the atom at its site's listed position, with a row for each direction of the field. An element's sites are numbered in the structure's order.", "The listed frequencies are harmonic, at Γ and transverse, with each degenerate set given once. Stability away from Γ wasn't calculated.", "The remaining notes are on the crystal's structure and ground state.", "In our tests on oxides and fluorides of Cu or Ag that is beyond divalent, the gap in r²SCAN was typically 45 to 65% narrower than HSE06's, which may itself be too wide."], "caution": "Some of these results are doubtful; see the notes after them.", "structure": {"cell": {"a": 8.317, "c": 6.498}, "sites": [["Ag", "4d", 0, 0.5, 0.25], ["Sr", "2a", 0, 0, 0], ["Sr", "8h", 0.2772, 0.2772, 0], ["O", "16n", 0, 0.2573, 0.238]], "relaxed_in": "r²SCAN", "starting_structure": "a calculated one, made by putting other elements into a structure from the Materials Project or the Crystallography Open Database and relaxing it with the learned potential PET-OMat"}, "values": {"static_permittivity": 13.5, "electronic_permittivity": 4.54, "ionic_permittivity": 8.97, "refractive_index": 2.13, "principal_refractive_indices": [1.915, 2.232, 2.232], "birefringence": 0.317, "reflectance_below_the_gap": 0.131, "electronic_polarisability_Å3_per_formula_unit": 29.0, "static_permittivity_tensor": [[14.1, 0, 0], [0, 14.1, 0], [0, 0, 12.4]], "electronic_permittivity_tensor": [[4.98, 0, 0], [0, 4.98, 0], [0, 0, 3.67]], "born_charges_e": [{"site": "Ag", "mean": 1.37, "tensor": [[1.89, 0, 0], [0, 1.89, 0], [0, 0, 0.32]]}, {"site": "Sr1", "mean": 3.22, "tensor": [[3.59, 0, 0], [0, 3.59, 0], [0, 0, 2.46]]}, {"site": "Sr2", "mean": 2.48, "tensor": [[2.37, -1.07, 0], [-1.07, 2.37, 0], [0, 0, 2.7]]}, {"site": "O", "mean": -1.98, "tensor": [[-1.61, 0, 0], [0, -2.61, -0.14], [0, -0.1, -1.74]]}], "infrared_active_frequencies_cm-1": [96, 102, 133, 167, 188, 275, 342, 358, 499, 527], "permittivity_that_each_adds": [0.27, 1.33, 1.06, 0.51, 2.82, 1.57, 0.62, 0.02, 0.0, 0.78], "other_optical_frequencies_cm-1": [79, 82, 105, 107, 141, 153, 164, 180, 231, 234, 235, 285, 328, 345, 354, 355, 453, 455, 497, 514, 556], "highest_polar_longitudinal_frequency_cm-1": 600}, "ground_state": {"method": "r²SCAN", "program": "dft", "energy_above_hull_meV_per_atom": 0, "magnetic_order": "none"}, "notes_on_the_results": {"notes": ["The k-mesh may be coarse for the vibrations. It wasn't refined further, since a small error in their forces would change the static permittivity by under 4%.", "The least direct gap is only 1.19 eV in r²SCAN, whose gaps are usually too narrow, so the electronic permittivity and the figures that grow with it may be too large. In our tests r²SCAN's ε∞ was 7% above measurement in GaAs, but 29% in Cu₂O, whose band edge has d states.", "Of the 8.97 that the ions add to the mean permittivity, 2.82 comes from the vibration at 188 cm⁻¹ (kinetic energy 77% Sr, 12% Ag and 10% O), 1.57 from that at 275 cm⁻¹ (81% O and 13% Ag) and 1.33 from that at 102 cm⁻¹ (85% Sr and 11% Ag). The lowest vibration that adds 0.1 or more is at 96 cm⁻¹ (96% Sr), and adds 0.27. The polar vibrations' mean frequency, weighted by what each adds and taken over inverse squares, is 162 cm⁻¹.", "The lowest optical vibration's kinetic energy is 94% Sr, and the highest one's 100% O.", "The structure's symmetry forbids piezoelectricity."]}, "run_times": {"this_property": ["r²SCAN DFPT Γ-point phonons, permittivity and Born charges with their ground state (15 atoms, 96 k-points, further k-points of its own for the field's response): 81 s on 16 vCPUs (Intel Xeon)."]}}